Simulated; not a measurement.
{"formula": "BaCaBiSbO6", "space_group": "P222", "property": "relaxed structure and formation energy", "method": {"name": "r²SCAN", "program": "dft", "known_error": "On oxides and halides in our tests, it missed measured formation enthalpies by 0.07 eV per atom and volumes by 1% on average. Its competing phases and elements may have used any of our builds. Put on one zero, their energies agreed within 0.13 meV per atom in nine of ten, but about one magnetic run in fifty ended in another state."}, "notes": ["The values with spin–orbit coupling rest on a further run, with no atom moved. All the others leave it out. In our tests on four compounds of Pb, formation energies lay 0.12 eV per atom below measured enthalpies on average without the coupling, and 0.03 below with it.", "The hull is built from a list of measured and predicted phases of these elements, in the same method. Most of those were relaxed by a learned potential and then loosely by DFT, which in a few left the potential's cell as it was.", "Without spin–orbit coupling, which lowers free atoms of Tl, Pb, Bi and Po, the cohesive energy is too high.", "A label such as Ba1 counts that element's sites, in the structure's order.", "The relaxed crystal is itself among the listed phases, one from the Materials Project.", "With spin–orbit coupling a gap in r²SCAN is usually too narrow, so it needn't be nearer the real one than the gap without."], "caution": "Some of these results are doubtful; see the notes after them.", "values": {"formation_energy_eV_per_atom": -2.205, "energy_above_hull_meV_per_atom": 66, "cohesive_energy_eV_per_atom": 4.8, "band_gap_eV": 2.58, "gap_is_direct": false, "least_direct_gap_eV": 3.06, "density_g_per_cm3": 6.75, "volume_Å3_per_atom": 14.85, "magnetic_order": "none", "formation_energy_with_spin_orbit_eV_per_atom": -2.15, "band_gap_with_spin_orbit_eV": 2.22, "least_direct_gap_with_spin_orbit_eV": 2.7, "dimensions_of_bonding": 3, "is_polar": false, "nearest_neighbours_Å": {"Sb–O": 1.98, "Bi–O": 2.2, "Ca–O": 2.33, "Ba–O": 2.67}, "neighbours": {"Ba1": "12 O (4 at 2.81, 4 at 3.09 and 4 at 3.28 Å)", "Ba2": "12 O (4 at 2.67, 4 at 3.14 and 4 at 3.27 Å)", "Ba3": "8 O (4 at 2.69 and 4 at 3.04 Å) [distorted BaO₈ cube; 4 more O at 3.65 Å]", "Ba4": "12 O (4 at 2.81, 4 at 2.95 and 4 at 3.03 Å) [BaO₁₂ icosahedron]", "Ca1": "12 O (4 at 2.33, 4 at 3.22 and 4 at 3.31 Å)", "Ca2": "8 O (4 at 2.39 and 4 at 3.17 Å) [4 more O at 3.58 Å]", "Ca3": "8 O (4 at 2.43 and 4 at 2.70 Å) [CaO₈ cube]", "Ca4": "8 O (4 at 2.38 and 4 at 3.03 Å) [4 more O at 3.52 Å]", "Bi": "6 O at 2.20 to 2.48 Å [BiO₆ octahedron, uneven bonds, angles 84 to 95°]", "Sb": "6 O at 1.98 to 2.02 Å [SbO₆ octahedron, angles 84 to 94°]", "O1 and O5": "1 Sb at 2.00 to 2.01 Å, 2 Ca (1 at 2.33 to 2.43 and 1 at 3.03 to 3.22 Å), 1 Bi at 2.20 to 2.38 Å and 1 Ba at 2.81 to 3.09 Å", "O2 and O6": "1 Sb at 2.00 to 2.02 Å, 1 Bi at 2.33 to 2.37 Å, 1 Ca at 2.38 to 2.39 Å and 2 Ba at 2.95 to 3.14 Å", "O3": "1 Sb at 1.98 Å, 1 Bi at 2.48 Å, 3 Ba (1 at 2.69, 1 at 2.81 and 1 at 3.27 Å) and 1 Ca at 3.17 Å", "O4": "1 Sb at 2.00 Å, 1 Bi at 2.27 Å (Sb–O–Bi 157°), 2 Ba at 2.67 and 3.28 Å and 1 Ca at 2.70 Å"}, "shortest_distances_of_other_pairs_Å": {"Ca–Sb": 3.56, "Ba–Sb": 3.58, "Ca–Bi": 3.58, "Ba–Bi": 3.59}, "lowest_mixture_of_other_formulas": [{"formula": "Ba3CaSb2O9", "space_group": "C2/c", "share_of_atoms": 0.5, "formation_energy_eV_per_atom": -2.588, "structure_is_from": "the Materials Project"}, {"formula": "CaBi2O4", "space_group": "C2/c", "share_of_atoms": 0.233, "formation_energy_eV_per_atom": -1.875, "structure_is_from": "the Materials Project"}, {"formula": "Ca2Sb2O7", "space_group": "Imma", "share_of_atoms": 0.183, "formation_energy_eV_per_atom": -2.36, "structure_is_from": "the Materials Project"}, {"formula": "Bi2O3", "space_group": "P2_1/c", "share_of_atoms": 0.083, "formation_energy_eV_per_atom": -1.284, "structure_is_from": "the Materials Project"}], "energy_above_that_mixture_meV_per_atom": 66}, "structure": {"cell": {"a": 8.358, "b": 8.411, "c": 8.45}, "sites": [["Ba", "1a", 0, 0, 0], ["Ba", "1b", 0.5, 0, 0], ["Ba", "1c", 0, 0.5, 0], ["Ba", "1h", 0.5, 0.5, 0.5], ["Ca", "1d", 0, 0, 0.5], ["Ca", "1e", 0.5, 0.5, 0], ["Ca", "1f", 0.5, 0, 0.5], ["Ca", "1g", 0, 0.5, 0.5], ["Bi", "4u", 0.2523, 0.2496, 0.7411], ["Sb", "4u", 0.2521, 0.2481, 0.2614], ["O", "4u", 0.0231, 0.1971, 0.3082], ["O", "4u", 0.1991, 0.4763, 0.3005], ["O", "4u", 0.2095, 0.2592, 0.0312], ["O", "4u", 0.3023, 0.0159, 0.2475], ["O", "4u", 0.3141, 0.2214, 0.4895], ["O", "4u", 0.4802, 0.3081, 0.2083]], "relaxed_in": "r²SCAN", "before_relaxation": {"source": "a calculated one from the Materials Project", "space_group": "P222", "cell": {"a": 8.487, "b": 8.498, "c": 8.518}, "sites": [["Ba", "1a", 0, 0, 0], ["Ba", "1b", 0.5, 0, 0], ["Ba", "1c", 0, 0.5, 0], ["Ba", "1h", 0.5, 0.5, 0.5], ["Ca", "1d", 0, 0, 0.5], ["Ca", "1e", 0.5, 0.5, 0], ["Ca", "1f", 0.5, 0, 0.5], ["Ca", "1g", 0, 0.5, 0.5], ["Bi", "4u", 0.251, 0.2509, 0.7416], ["Sb", "4u", 0.2504, 0.2483, 0.2598], ["O", "4u", 0.0208, 0.2003, 0.3073], ["O", "4u", 0.201, 0.4768, 0.3066], ["O", "4u", 0.2114, 0.2686, 0.0276], ["O", "4u", 0.2904, 0.0151, 0.2331], ["O", "4u", 0.3133, 0.2111, 0.4873], ["O", "4u", 0.4799, 0.3073, 0.2093]]}}, "notes_on_the_results": {"notes": ["DFT reaches this structure both by itself and after a learned potential has taken the relaxation's first steps. No distortion of lower symmetry was looked for, except any that an order of spins or orbitals brings, so the crystal may be unstable against one.", "Through its 8 to 12 O, each Ba shares faces with 0 to 2 Ba, 0 to 2 Ca, 0 to 4 Bi and 0 to 4 Sb, edges with 0 to 2 Ba, 0 to 6 Ca, 0 to 4 Bi and 0 to 4 Sb, and corners with 0 to 8 Ba and 0 to 12 Ca. Through its 8 to 12 O, each Ca shares faces with 0 to 2 Ba, 0 to 2 Ca, 0 to 4 Bi and 0 to 4 Sb, edges with 0 to 4 Ba, 0 to 2 Ca, 0 to 4 Bi and 0 to 4 Sb, and corners with 4 to 8 Ba. Through its 6 O, Bi shares faces with 3 Ba and 1 Ca, edges with 1 Ba and 3 Ca, and corners with 6 Sb. Through its 6 O, Sb shares faces with 3 Ba and 1 Ca, edges with 1 Ba and 3 Ca, and corners with 6 Bi.", "The formation energy is relative to bcc Ba, fcc Ca, rhombohedral Bi, rhombohedral Sb and O₂ molecules.", "Learned potentials relaxed some other structures of this formula and put them higher, and DFT didn't calculate them. The nearest is in space group F-43m, and is estimated to lie about 110 meV per atom higher.", "No moments survive from a start with parallel spins.", "The band gap is indirect, from a point near k = (0.14, 0, 0) to the zone-boundary point k = (0.5, 0.5, 0.5). The least direct gap lies at the zone-boundary point k = (0.5, 0.5, 0.5). Here k is in the reciprocal axes of the conventional cell.", "Its band edges weren't searched for again with spin–orbit coupling, so its gap with that may be too wide.", "Without spin–orbit coupling, a wide gap in r²SCAN of an oxide of Bi is typically within about 10% of the measured edge of absorption."]}, "run_times": {"relaxation_and_ground_state": ["The learned potential PET-MAD, first guess at the structure, which DFT may not use (40 atoms): 14 s on 4 vCPUs (Intel Xeon).", "r²SCAN single point, 4 runs (40 atoms): from 33 s (3×3×3 k-mesh) to 90 s (3×3×3 k-mesh, spin-polarised) on 4 vCPUs (AMD EPYC), summing to 4.6 min.", "r²SCAN relaxation, 2 runs (40 atoms, 3×3×3 k-mesh, 5 steps): 69 to 71 s each on 4 vCPUs (AMD EPYC).", "r²SCAN single point with band energies (40 atoms, 3×3×3 k-mesh, bands at 42 k-points): 31 s on 16 vCPUs (AMD EPYC).", "r²SCAN single point with band energies, 2 runs (40 atoms, 3×3×3 k-mesh): 90 s (bands at 7 k-points) and 1.7 min (bands at 22 k-points) on 4 vCPUs (Intel Xeon).", "r²SCAN+SOC single point with band energies (40 atoms, 3×3×3 k-mesh, bands at 14 k-points): 5 s on one H100 GPU.", "Together these used 50 vCPU-minutes and 5 s of an H100."]}}